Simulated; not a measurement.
{"material": "Cm ScAl₃N₄(010) on P6₃/mmc Ru(10-11)", "what": "A dielectric film's permittivity, and the inverse capacitance of its ideal interface, calculated in r²SCAN+rVV10", "check_against_measurements": "The interface capacitance from this method failed its check against measurements, so it is only an ideal, abrupt interface's and shouldn't be taken for a real device's. On six measured capacitors it did worse than guessing, being about 60 m²/F too low for two of amorphous Al₂O₃, for which sapphire stood in, and from 7 too low to 9 too high for the others. The permittivities were far better than guessing, but also missed the bars that were set beforehand: the static one through a few crystals with soft modes, and the electronic one narrowly.", "cell": {"method": "Both lattices are from r²SCAN+rVV10 in VASP, and the electrode is strained to fit the film. This is the pair's smallest fit, whose faces needn't be those that would grow. The learned potential PET-MAD, with D3's dispersion, relaxed 32 placings and chose the endings and how the two lie. r²SCAN+rVV10 in our DFT code then relaxed the stack to 0.01 eV/Å, within any symmetry that it nearly had, and with the electrode's last 3 Å held where that potential left it. The DFT runs have no spin. It wasn't searched for unstable modes, and nothing tests whether the two would react.", "film": {"bulk_lattice_lengths_A": [11.554, 3.202, 5.592], "atoms": 112, "thickness_between_outer_atoms_A": 21.3, "plane_at_the_interface_before_relaxing": "1 Sc and 3 Al and 4 N"}, "electrode": {"bulk_lattice_lengths_A": [2.699, 2.699, 4.267], "atoms": 40, "thickness_between_outer_atoms_A": 8.2, "plane_at_the_interface_before_relaxing": "8 Ru", "strain_in_the_plane": "+3.9% and +3.6%"}, "shortest_distance_across": "2.11 Å, from the electrode's Ru to the film's N"}, "warnings": ["The film is one ordered cell that stands in for an alloy, and its face is named on that cell's axes."], "definitions": "The permittivity is along the film's normal. For a film of thickness t, 1/C per area is t/(ε ε₀) plus this one interface's inverse capacitance, and a capacitor's other interface adds its own. t counts from where the film would begin if all its atoms had the density of its middle, and each Å by which that plane is moved into the film adds 11.29/ε m²/F. A negative value only means that the film acts thinner than t. The added oxide thickness is the same quantity in Å of SiO₂. The electrode's imperfect screening is included. A small part of that, the Fermi level's rise within its bands, was worked out from its levels outside the program. Here t counts from 0.96 Å above the electrode's highest atom. Our DFT code's own output counts t from the input's dielectric_boundary, midway between the two sides, and lacks that small part, so it prints another value.", "with_relaxed_ions": {"method": "r²SCAN+rVV10, on 5×3 k-points with 0.15 eV of Gaussian smearing. A charged sheet over the film draws in 3×10¹² electrons per cm², and the values come from a straight line through the potential's change in the film. The ions relax in its field, at 0 K, with the film free along its normal and in shear but clamped in its plane. Constant forces cancel those that the first relaxation left.", "program": "Our DFT code (PAW, 500 eV)", "known_error": "The permittivity was a median of 4% from measurements at room temperature, on 39 crystals, but four of the five measured above 30 came out 18 to 110% too high. The inverse capacitance failed its check, and in trials on about 40 stacks a thicker film, a tighter relaxation or an electrode's finer k-mesh moved it by up to 0.8 m²/F, but for one that then fell into another structure.", "errors_from_the_lines_bend_and_any_leak_alone": {"permittivity": 0.02, "inverse_capacitance_m2_per_F": 0.03}, "static_permittivity": 9.17, "inverse_interface_capacitance_m2_per_F": -1.1, "added_oxide_thickness_A": -0.4}, "with_frozen_ions": {"method": "r²SCAN+rVV10, on 5×3 k-points with 0.15 eV of Gaussian smearing. A charged sheet over the film draws in 3×10¹² electrons per cm², and the values come from a straight line through the potential's change in the film. The ions are frozen.", "program": "Our DFT code (PAW, 500 eV)", "known_error": "The permittivity was 5% too high on average, against 36 measured crystals. This inverse capacitance wasn't compared with measurements. A k-mesh twice as fine moved it by up to 0.3 m²/F on ten electrodes. VASP repeated it within 0.5 on five of the six stacks that had a value in both codes.", "errors_from_the_lines_bend_and_any_leak_alone": {"permittivity": 0.01, "inverse_capacitance_m2_per_F": 0.06}, "electronic_permittivity": 4.8, "inverse_interface_capacitance_m2_per_F": -1.4, "added_oxide_thickness_A": -0.5}, "bulk_crystal": {"method": "The dielectric response of the film's bulk crystal in r²SCAN+rVV10, along the film's normal, at 0 K and in a fixed cell", "program": "our DFT code", "known_error": "Against measurements, the electronic value was 5% too high on average (41 crystals). The static one was a median of 5% off (43), but up to 60% too high where a mode is soft, and over three times too high in rutile.", "pressure_at_this_lattice_GPa": -0.2, "static_permittivity": 9.08, "electronic_permittivity": 4.82}, "structure": {"about": "As relaxed above. The first 112 atoms are the film's.", "cell_in_the_plane_A": [[5.592, 0.0], [0.0, 10.111]], "symbols": "Sc Al Al Al N N N N Sc Al Al Al N N N N Sc Al Al Al N N N N Sc Al Al Al N N N N Sc Al Al Al N N N N Sc Al Al Al N N N N Sc Al Al Al N N N N Sc Al Al Al N N N N Sc Al Al Al N N N N Sc Al Al Al N N N N Sc Al Al Al N N N N Sc Al Al Al N N N N Sc Al Al Al N N N N Sc Al Al Al N N N N Ru Ru Ru Ru Ru Ru Ru Ru Ru Ru Ru Ru Ru Ru Ru Ru Ru Ru Ru Ru Ru Ru Ru Ru Ru Ru Ru Ru Ru Ru Ru Ru Ru Ru Ru Ru Ru Ru Ru Ru", "positions_A": "2.72 4.94 37.02; 4.49 2.65 36.41; 3.02 0.06 36.57; 4.43 7.59 36.51; 4.63 4.42 36.69; 2.88 1.86 36.63; 4.56 9.33 36.95; 2.80 6.86 36.61; 0.05 10.00 35.35; 1.89 7.55 35.17; 5.60 5.04 35.23; 1.85 2.49 35.19; 2.02 9.46 35.19; 0.03 7.00 35.16; 1.74 4.35 35.34; 0.03 1.96 35.12; 2.82 4.99 33.71; 4.72 2.56 33.52; 2.87 -0.01 33.59; 4.66 7.55 33.55; 4.82 4.46 33.58; 2.85 1.96 33.57; 4.60 9.43 33.68; 2.81 7.06 33.55; 0.04 10.05 32.04; 1.94 7.62 31.97; 0.08 5.06 32.00; 1.90 2.51 31.99; 2.04 9.53 31.99; 0.07 7.03 31.98; 1.81 4.39 32.05; 0.05 2.02 31.96; 2.84 5.01 30.43; 4.75 2.58 30.37; 2.88 0.02 30.40; 4.69 7.57 30.39; 4.84 4.49 30.39; 2.88 1.98 30.39; 4.60 9.44 30.42; 2.84 7.08 30.38; 0.05 10.07 28.81; 1.95 7.64 28.79; 0.09 5.08 28.80; 1.91 2.52 28.79; 2.04 9.55 28.80; 0.08 7.04 28.80; 1.81 4.39 28.81; 0.05 2.04 28.78; 2.85 5.02 27.20; 4.75 2.59 27.19; 2.88 0.02 27.20; 4.70 7.57 27.20; 4.84 4.49 27.20; 2.88 1.99 27.19; 4.61 9.44 27.21; 2.85 7.09 27.20; 0.05 10.07 25.60; 1.95 7.64 25.60; 0.09 5.08 25.60; 1.91 2.52 25.59; 2.04 9.55 25.60; 0.09 7.04 25.60; 1.81 4.39 25.59; 0.05 2.04 25.59; 2.85 5.01 23.98; 4.75 2.59 23.99; 2.88 0.02 24.00; 4.70 7.57 24.01; 4.84 4.49 24.00; 2.88 1.99 23.99; 4.60 9.44 24.00; 2.85 7.09 24.01; 0.05 10.07 22.39; 1.95 7.64 22.42; 0.08 5.07 22.40; 1.90 2.52 22.39; 2.04 9.54 22.41; 0.08 7.04 22.41; 1.81 4.39 22.36; 0.04 2.03 22.39; 2.83 4.99 20.72; 4.73 2.57 20.80; 2.87 0.02 20.81; 4.69 7.57 20.82; 4.83 4.48 20.81; 2.85 1.99 20.78; 4.59 9.44 20.79; 2.85 7.07 20.84; 5.62 10.03 19.16; 1.95 7.62 19.25; 0.06 5.08 19.22; 1.85 2.51 19.19; 2.02 9.52 19.24; 0.08 7.03 19.24; 1.78 4.38 19.08; 5.60 2.01 19.18; 2.77 4.97 17.40; 4.65 2.57 17.61; 2.83 -0.03 17.63; 4.70 7.56 17.63; 4.74 4.45 17.69; 2.81 1.93 17.62; 4.55 9.42 17.56; 2.89 7.01 17.70; 5.56 0.01 15.93; 1.94 7.56 16.17; 5.56 5.11 16.17; 1.83 2.35 16.05; 1.86 9.42 16.20; 0.18 6.91 16.21; 1.69 4.24 15.76; 5.49 2.11 15.95; 0.32 1.23 6.00; 0.32 8.51 6.30; 4.51 0.06 7.87; 4.51 7.45 8.22; 0.32 8.97 9.90; 4.51 1.20 10.23; 4.54 7.69 11.87; 0.27 10.08 12.25; 4.51 1.64 13.91; 4.41 8.89 14.06; 1.71 6.29 6.00; 1.71 3.46 6.30; 0.31 5.12 7.87; 0.32 2.39 8.22; 1.71 3.92 9.92; 0.32 6.21 10.24; 0.27 2.69 11.86; 1.67 5.07 12.33; 0.28 6.71 13.99; 0.29 3.75 14.24; 3.11 1.23 6.00; 3.11 8.51 6.30; 1.71 0.06 7.87; 1.71 7.45 8.22; 3.11 8.97 9.89; 1.72 1.16 10.24; 1.68 7.71 11.91; 3.19 -0.01 12.22; 1.77 1.57 13.68; 1.81 9.09 14.10; 4.51 6.29 6.00; 4.51 3.46 6.30; 3.11 5.12 7.87; 3.11 2.39 8.22; 4.51 3.94 9.91; 3.10 6.23 10.27; 3.17 2.76 11.89; 4.54 5.06 12.32; 3.08 6.65 13.86; 3.11 3.95 14.23"}, "run_times": ["structure search with the learned potential PET-MAD and D3 (152 atoms): 352 s on 16 vCPUs (AMD EPYC).", "r²SCAN+rVV10 relaxation of the stack in our DFT code (152 atoms): 373 s on 32 vCPUs (AMD EPYC).", "r²SCAN+rVV10 gating of the stack with frozen ions in our DFT code (152 atoms): 545 s on 32 vCPUs (AMD EPYC).", "r²SCAN+rVV10 gating of the stack with relaxed ions in our DFT code (152 atoms): 804 s on 60 vCPUs (AMD EPYC).", "r²SCAN+rVV10 dielectric response of the bulk crystal in our DFT code (8 atoms): 58 s on 16 vCPUs (AMD EPYC)."]}